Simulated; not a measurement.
{"formula": "Mg8RhCu2", "space_group": "C2/m", "property": "relaxed structure and formation energy", "method": {"name": "r²SCAN", "program": "dft", "known_error": "On alloys and other crystals with few anions or none in our tests, it missed measured formation enthalpies by 0.05 eV per atom and volumes by 1.5% on average. Its competing phases and elements may have used any of our builds. Put on one zero, their energies agreed within 0.13 meV per atom in nine of ten, but about one magnetic run in fifty ended in another state."}, "notes": ["A learned potential took the relaxation's first steps, and DFT finished it. No distortion of lower symmetry was looked for, except any that an order of spins or orbitals brings, so the crystal may be unstable against one.", "The hull is built from a list of measured and predicted phases of these elements, in the same method. Most of those were relaxed by a learned potential and then loosely by DFT, which in a few left the potential's cell as it was.", "In our tests the cohesive energies of 22 transition metals missed by 0.4 eV per atom on average, and a compound carries its elements' errors in proportion.", "The states at the Fermi level are averaged over about 0.1 eV.", "A label such as Mg1 counts that element's sites, in the structure's order.", "The formation energy is relative to hcp Mg, fcc Rh and fcc Cu.", "Our list of phases has no other structure of this formula, so none was compared."], "values": {"formation_energy_eV_per_atom": -0.123, "energy_above_hull_meV_per_atom": 67, "cohesive_energy_eV_per_atom": 2.57, "band_gap_eV": 0.0, "states_at_fermi_level_per_eV_per_atom": 0.34, "unenhanced_sommerfeld_coefficient_mJ_per_K2_per_mol_of_atoms": 0.8, "density_g_per_cm3": 3.52, "volume_Å3_per_atom": 18.21, "magnetic_order": "none", "dimensions_of_bonding": 3, "is_polar": false, "nearest_neighbours_Å": {"Mg–Cu": 2.65, "Mg–Rh": 2.66}, "neighbours": {"Mg1": "1 Rh at 2.71 Å, 3 Cu (2 at 2.74 and 1 at 3.42 Å) and 7 Mg at 2.96 to 3.44 Å", "Mg2": "3 Cu (1 at 2.65 and 2 at 2.89 Å), 1 Rh at 2.66 Å and 8 Mg at 2.94 to 3.21 Å [distorted cuboctahedron]", "Mg3": "3 Cu (1 at 2.69 and 2 at 2.90 Å) and 8 Mg at 2.94 to 3.08 Å", "Mg4": "1 Cu at 2.71 Å, 2 Rh at 2.77 Å and 8 Mg at 2.97 to 3.42 Å", "Rh": "8 Mg (2 at 2.66, 2 at 2.71 and 4 at 2.77 Å) [distorted cube]", "Cu": "11 Mg (9 at 2.65 to 2.90 and 2 at 3.42 to 3.45 Å)"}, "lowest_mixture_of_other_formulas": [{"formula": "Mg44Rh7", "space_group": "F-43m", "share_of_atoms": 0.662, "formation_energy_eV_per_atom": -0.228, "structure_is_from": "the Materials Project"}, {"formula": "MgCu2", "space_group": "Fd-3m", "share_of_atoms": 0.208, "formation_energy_eV_per_atom": -0.126, "structure_is_from": "the Materials Project"}, {"formula": "Mg2Cu", "space_group": "Fddd", "share_of_atoms": 0.13, "formation_energy_eV_per_atom": -0.095, "structure_is_from": "the Materials Project"}], "energy_above_that_mixture_meV_per_atom": 67}, "structure": {"cell": {"a": 14.793, "b": 4.492, "c": 6.486, "beta": 111.63}, "sites": [["Mg", "4i", 0.1044, 0, 0.4417], ["Mg", "4i", 0.1669, 0, 0.9336], ["Mg", "4i", 0.3204, 0, 0.7466], ["Mg", "4i", 0.4736, 0, 0.2205], ["Rh", "2a", 0, 0, 0], ["Cu", "4i", 0.3119, 0, 0.3243]], "relaxed_in": "r²SCAN", "before_relaxation": {"source": "a calculated one from the Alexandria database", "space_group": "C2/m", "cell": {"a": 14.994, "b": 4.513, "c": 6.562, "beta": 112.51}, "sites": [["Mg", "4i", 0.1033, 0, 0.4416], ["Mg", "4i", 0.1664, 0, 0.933], ["Mg", "4i", 0.3187, 0, 0.7431], ["Mg", "4i", 0.4745, 0, 0.2189], ["Rh", "2a", 0, 0, 0], ["Cu", "4i", 0.3145, 0, 0.3241]]}}, "notes_on_the_results": {"notes": ["No lower state came from starting with parallel or opposed spins."]}, "run_times": {"relaxation_and_ground_state": ["The learned potential PET-MAD, first guess at the structure, which DFT may not use (11 atoms): 12 s on 4 vCPUs (Intel Xeon).", "r²SCAN single point, 5 runs (11 atoms): from 12 s (48 k-points, spin-polarised) to 15 s (240 k-points, light settings) on 4 vCPUs (AMD EPYC), summing to 68 s.", "r²SCAN single point, 7 runs: from 5 s (11 atoms, 160 k-points, spin-polarised, light settings) to 31 s (22 atoms, 120 k-points, spin-polarised, light settings) on 16 vCPUs (AMD EPYC), summing to 1.8 min.", "r²SCAN relaxation, 2 runs (11 atoms): 15 s (192 k-points, 6 steps) and 19 s (480 k-points, 5 steps) on 16 vCPUs (AMD EPYC).", "r²SCAN single point with band energies (11 atoms, 243 k-points, bands at 296 k-points): 11 s on 16 vCPUs (AMD EPYC).", "Together these used 47 vCPU-minutes."]}}